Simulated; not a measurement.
{"formula": "ScVO4", "space_group": "Cmcm", "property": "point defect", "of": {"defect": "Sc on V's site"}, "method": {"name": "HSE06 supercell at one k-point, with the atoms held where r²SCAN left them after a search in PBEsol, and corrected for its size", "program": "VASP 6.6.1, with our DFT code for the band gap and the permittivities, and pydefect 0.10.1 for the correction"}, "notes": ["Charges from +4 to −2 were calculated, in a supercell of 72 atoms whose images lie 9.5 Å apart. There, at one mean-value k-point, away from Γ, VASP relaxed 25 defect structures with PBEsol, and then, with r²SCAN, the best at each charge that the defect held. A relaxation stops, often at its first step in the second functional, once it is predicted to gain under 4 meV more in the first or 8 meV in the second, and that gain is counted. One that runs out of steps may have up to 50 meV left. The size correction (after Kumagai and Oba) uses a static permittivity of 12.6 to 14.8 by axis.", "The remaining notes are on the crystal's structure and ground state.", "In our tests on thirteen oxides of pentavalent V, the gap in r²SCAN was from 13% narrower than the measured one to 30% wider, and more often wider."], "caution": "Some of these results are doubtful; see the notes after them.", "structure": {"cell": {"a": 5.682, "b": 8.43, "c": 6.518}, "sites": [["Sc", "4a", 0, 0, 0], ["V", "4c", 0, 0.3599, 0.25], ["O", "8f", 0, 0.2449, 0.0433], ["O", "8g", 0.24, 0.9752, 0.25]], "relaxed_in": "r²SCAN", "starting_structure": "a calculated one from the Open Quantum Materials Database"}, "values": {"host_band_gap_eV": 4.63, "stable_charges": null, "transition_levels": [{"charges": "+4/+3", "above_valence_band_eV": 0.25, "below_conduction_band_eV": 4.38}, {"charges": "+3/+1", "above_valence_band_eV": null, "below_conduction_band_eV": null}, {"charges": "+1/-2", "above_valence_band_eV": null, "below_conduction_band_eV": null}]}, "ground_state": {"method": "r²SCAN", "program": "our DFT code", "energy_above_hull_meV_per_atom": 13, "magnetic_order": "none"}, "notes_on_the_results": {"notes": ["VASP then ran HSE06 on seven of the defect's structures and on the perfect cell, with the atoms held. Those are the states that were stable in r²SCAN or might become so, with any other spin that lay lowest in PBEsol but that neither of the two could hold, and the hybrid hasn't tested any other charge. The valence-band top is the perfect cell's highest level, moved by r²SCAN's step from its k-point to the true top, and the gap of 4.6 eV is HSE06's by our DFT code.", "The study in r²SCAN has these doubts. The closed shell at a charge of +2 came out unstable beside a stable open one, from whose structure it wasn't started. So a lower form or spin of it may have been missed, and its energy and levels aren't settled. The closed shell at a charge of 0 came out unstable beside a stable open one, from whose structure it wasn't started. So a lower form or spin of it may have been missed, and its energy and levels aren't settled. That charge may be the lowest in mid-gap, so the energy there isn't settled. The hybrid ran only on its structures, so a level beside a charge of +2 and 0 isn't settled here either.", "As the Fermi level rises through the gap, the defect's charge seems to go from +4 to +3, then +1, then −2. (+4/+3) lies 0.25 eV above the valence-band top and 4.38 eV below the conduction-band bottom. (+3/+1) isn't settled, and came out 1.44 eV above the valence-band top and 3.19 eV below the conduction-band bottom. It takes more than one electron at once (negative U), and there the charge +2 lies 0.79 eV higher. (+1/−2) isn't settled, and came out 2.58 eV above the valence-band top and 2.05 eV below the conduction-band bottom. It takes more than one electron at once (negative U), and there the charge 0 lies 0.20 eV higher and −1 lies 0.79 eV higher.", "Counting from the valence-band top, the study from r²SCAN's energies, in the same gap, has (+4/+3) at 0.18 eV; (+3/+1) at 1.33 eV; (+1/−2) at 2.41 eV. Not all of that study's levels are settled.", "At a charge of −2, it has 4 O at 1.90 to 2.00 Å, where V had 4 O at 1.66 to 1.77 Å. At a charge of +1, with one unpaired electron and 98% of the atoms' spin on two O, it has 4 O at 1.93 to 2.07 Å, where V had 4 O at 1.66 to 1.77 Å (of which 2 O are now 3.58 Å away), and lies 2.4 Å off the site, and two O have formed a bond of 1.35 Å. At a charge of +3, with one unpaired electron and 97% of the atoms' spin on two O, it has 4 O at 1.91 to 2.27 Å, where V had 4 O at 1.66 to 1.77 Å (of which 2 O are now 3.12 to 3.59 Å away), and lies 2.7 Å off the site, and one O atom has moved 1.7 Å off its site, and two O have formed a bond of 1.28 Å. At a charge of +4, it has 4 O at 1.91 to 2.28 Å, where V had 4 O at 1.66 to 1.77 Å (of which 2 O are now 3.17 to 3.84 Å away), and lies 2.6 Å off the site, and one O atom has moved 1.9 Å off its site, and two O have formed a bond of 1.34 Å.", "At a charge of +1, HSE06 leaves a force of 1.5 eV/Å, net of any in the perfect cell, on an atom, so that state might gain up to some tenths of an eV by relaxing.", "Where Sc has a partly filled d or f shell, its levels are less sure, since its structures and spins come from semilocal functionals, and a hybrid too can misplace such a shell. That near the valence-band top, and at so high a charge, (+4/+3) may not lie in the gap at all, given the error of the correction for the cell's size.", "At a charge of +1, +3 and +4 it has moved so far that it is really an interstitial beside a vacancy. This Sc has no valence electron left to give once the defect's charge is −2, so at +4 the further holes are on the host's atoms. Only the nearest neighbours are listed, so longer bonds may be left out.", "In the study in r²SCAN, the last hole at a charge of +4 is bound hardly more deeply, if at all, than one that traps itself in the perfect crystal, which gains 0.45 eV with its self-interaction avoided. So it may belong or pass to the host, and that charge may not be stable. In such a compound of V, HSE06's gap may be too wide as well as too narrow, and the levels' depths err with it.", "The remaining notes are on the crystal's structure and ground state.", "The crystal lies 13 meV per atom above another structure of this formula, a measured one (COD 4501809) in space group I4_1/amd."], "on_the_method": {"known_error": "This sort of defect wasn't checked systematically, but donors' levels deeper than 0.1 eV were 0.3 eV from measured ones on average, and anion vacancies' 0.5 eV."}}, "run_times": {"this_property": ["Our DFT code, r²SCAN single point (12 atoms, 60 k-points): 7 s on 4 vCPUs (AMD EPYC).", "Our DFT code, HSE06 single point with band energies (12 atoms, 45 k-points, bands at 5 k-points): 53 s on 16 vCPUs (AMD EPYC).", "Our DFT code, r²SCAN single point with band energies (12 atoms, 180 k-points, bands at 4 k-points): 8 s on 4 vCPUs (AMD EPYC).", "Our DFT code, r²SCAN DFPT Γ-point phonons, permittivity and Born charges with their ground state (12 atoms, 60 k-points, further k-points of its own for the field's response): 19 s on 16 vCPUs (AMD EPYC).", "pydefect, finite-size charge corrections, 32 runs: 2 to 4 s each on 4 vCPUs, summing to 74 s.", "Its runs, timed or not, include those on the perfect crystal, and the semilocal search for the defect's structures."]}}